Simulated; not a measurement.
{"formula": "Sr2HgUS5", "space_group": "Cmc2_1", "property": "electric field gradients and quadrupole couplings", "method": {"name": "r²SCAN+rVV10", "program": "dft", "known_error": "These runs use the DFT code's usual PAW data, as the ground state did."}, "notes": ["The gradients are for atoms at rest. Vzz is the tensor's principal value of largest size. A coupling is the size of eQVzz/h, for the isotope's tabulated quadrupole moment Q (Stone, IAEA, INDC(NDS)-0833, 2021). A site's number counts its element's sites in the structure's order.", "Spin–orbit coupling is left out, which can move the gradients at and beside Hg and U. In our tests it moved some heavy elements' by next to nothing, and Bi's in Bi₂Se₃ by over half.", "We haven't compared a gradient at Hg with measurement, so the known error doesn't cover it.", "The gradients are those of the magnetic state, whose order, uneven filling of the orbitals or slight distortion can give a site a gradient or an asymmetry that the structure's symmetry forbids. Where it makes a site's atoms differ, the largest is given. An NQR line leaves out the hyperfine field of that order, which would split it.", "The remaining notes are on the crystal's structure and ground state.", "A partly filled 5f shell has several states in r²SCAN, and a calculation can end in one that is up to 0.1 eV per atom above the lowest, with another gap and another ranking of the magnetic orders.", "The ground state's moments on uranium are the spins alone, without the orbital moments that spin–orbit coupling brings. The real moments on uranium, and their order, may be quite different, or they may vanish.", "r²SCAN puts the filled 5f levels of uranium too high and the empty ones too low, so the real gap may be much wider than r²SCAN's.", "The ground state leaves out spin–orbit coupling, which may narrow its gap.", "r²SCAN+rVV10 can choose the wrong magnetic order, or give one to a crystal that really has none."], "caution": "Some of these results are doubtful; see the notes after them.", "values": {"sites": {"Sr1": {"Vzz_1e21_V_per_m2": 4.2, "asymmetry": 0.99, "isotope": "87Sr", "quadrupole_coupling_size_MHz": 31.0, "highest_NQR_line_MHz": 4.72}, "Sr2": {"Vzz_1e21_V_per_m2": 3.12, "asymmetry": 0.43, "isotope": "87Sr", "quadrupole_coupling_size_MHz": 23.0, "highest_NQR_line_MHz": 3.77}, "Hg": {"Vzz_1e21_V_per_m2": 42.8, "asymmetry": 0.53, "Vzz_axis": "at 89° to its shortest bond (to S)", "isotope": "201Hg", "quadrupole_coupling_size_MHz": 401, "highest_NQR_line_MHz": 210}, "U": {"Vzz_1e21_V_per_m2": null}, "S1": {"Vzz_1e21_V_per_m2": -8.09, "asymmetry": 0.69, "isotope": "33S", "quadrupole_coupling_size_MHz": 13.6, "highest_NQR_line_MHz": 7.31}, "S2": {"Vzz_1e21_V_per_m2": -1.43, "asymmetry": 0.39, "isotope": "33S", "quadrupole_coupling_size_MHz": 2.4, "highest_NQR_line_MHz": 1.23}, "S3": {"Vzz_1e21_V_per_m2": 1.85, "asymmetry": 0.3, "isotope": "33S", "quadrupole_coupling_size_MHz": 3.11, "highest_NQR_line_MHz": 1.58}, "S4": {"Vzz_1e21_V_per_m2": 1.49, "asymmetry": 0.14, "isotope": "33S", "quadrupole_coupling_size_MHz": 2.5, "highest_NQR_line_MHz": 1.25}, "S5": {"Vzz_1e21_V_per_m2": 12.7, "asymmetry": 0.09, "isotope": "33S", "quadrupole_coupling_size_MHz": 21.3, "highest_NQR_line_MHz": 10.7}}}, "structure": {"cell": {"a": 4.08, "b": 17.399, "c": 12.463}, "sites": [["Sr", "4a", 0, 0.1097, 0], ["Sr", "4a", 0, 0.1266, 0.3749], ["Hg", "4a", 0, 0.463, 0.2341], ["U", "4a", 0, 0.208, 0.6722], ["S", "4a", 0, 0.0564, 0.6196], ["S", "4a", 0, 0.2861, 0.0268], ["S", "4a", 0, 0.3028, 0.3194], ["S", "4a", 0, 0.3597, 0.6825], ["S", "4a", 0, 0.4958, 0.9193]], "relaxed_in": "r²SCAN+rVV10", "starting_structure": "a calculated one from the Alexandria database"}, "ground_state": {"method": "r²SCAN+rVV10", "program": "dft", "energy_above_hull_meV_per_atom": 25, "magnetic_order": "ferromagnetic", "kind_of_order_is_decided_in_this_method": false}, "notes_on_the_results": {"notes": ["In 10²¹ V/m², Vzz comes out as +11.1 (asymmetry 0.34) at U. That isn't given as a value, since the f shell may be partly filled, and this calculation can't be relied on for which of its orbitals are filled.", "Where the asymmetry is near 1, Vzz's sign and axis say little.", "The remaining notes are on the crystal's structure and ground state.", "The magnetic order is undecided, since the lowest states are too close to rank with confidence."]}, "run_times": {"this_property": ["r²SCAN+rVV10 single point with electric field gradients (18 atoms, 192 k-points, spin-polarised): 10 min on 4 vCPUs (Intel Xeon)."]}}